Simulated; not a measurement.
{"formula": "C6H6AgNO3S", "space_group": "P2_1/c", "property": "point defect", "of": {"defect": "H vacancy", "site": ["H", "4e", 0.127, -0.0101, 0.613]}, "method": {"name": "r²SCAN+rVV10 supercell at one k-point, searched from several starting structures in PBEsol, corrected for its size, and set against HSE06's band edges", "program": "VASP 6.6.1, with our DFT code for the band edges and the permittivity, and pydefect 0.10.1 for the correction", "known_error": "This sort of defect wasn't checked systematically, but donors' levels deeper than 0.1 eV were 0.4 eV from measured ones on average, and anion vacancies' 0.6 eV, and localised holes were up to 0.8 eV too deep; formation energies were 0.5 eV off for Schottky and Frenkel pairs, nearly all in halides, and a like calculation of neutral oxygen vacancies was 0.8 eV off."}, "notes": ["The remaining notes are on the crystal's structure and ground state.", "r²SCAN+rVV10 puts Cu's and Ag's filled d levels too high, so such a compound's gap is typically 0.6 to 1.1 eV too narrow, and can close."], "caution": "Some of these results are doubtful; see the notes after them.", "values": {"host_band_gap_eV": 4.22, "stable_charges": [0, -1], "further_charges_may_be_stable": true, "transition_levels": [{"charges": "0/-1", "above_valence_band_eV": 2.39, "below_conduction_band_eV": 1.83, "kind": "hole localised at the defect"}], "formation_energy_with_fermi_level_at_valence_band_top_eV": {"0": 1.07, "-1": 3.46}, "formation_energy_with_fermi_level_in_mid_gap_eV": 1.07, "growth_for_these_energies": {"chemical_potentials_from_elements_at_0_K_eV": {"H": -0.42}, "in_equilibrium_with": ["the phases into which the crystal would decompose, in its place", "elemental C", "solid H₂O from the Materials Project", "solid (NH₄)₄(CO₃)(HCO₃)₂·H₂O from the Materials Project", "solid NH₄HCO₃ from the Materials Project"]}, "unpaired_electrons": {"0": 1, "-1": 0}, "capture_of_a_carrier": {"charge_before": 0, "captures": "electron", "zero_phonon_line_eV": 1.83, "relaxation_energy_eV": 0.39, "mean_phonon_energy_meV": 89, "huang_rhys_factor": null, "classical_barrier_to_nonradiative_capture_eV": 1.36, "emission_peak_if_radiative_eV": 1.45, "emission_width_at_300_K_eV": 0.45}}, "structure": {"cell": {"a": 9.104, "b": 8.778, "c": 9.383, "beta": 100.9}, "sites": [["Ag", "4e", 0.0398, 0.2173, 0.1153], ["C", "4e", 0.3257, 0.093, 0.6258], ["C", "4e", 0.3716, 0.615, 0.7571], ["C", "4e", 0.3812, 0.0334, 0.7633], ["C", "4e", 0.4224, 0.1648, 0.5476], ["C", "4e", 0.4265, 0.676, 0.8941], ["C", "4e", 0.4674, 0.5433, 0.6793], ["O", "4e", 0.1067, 0.5046, 0.7608], ["O", "4e", 0.1247, 0.7263, 0.2069], ["O", "4e", 0.1652, 0.5822, 0.5285], ["N", "4e", 0.1712, 0.0803, 0.5673], ["H", "4e", 0.127, -0.0101, 0.613], ["H", "4e", 0.1519, 0.0657, 0.4573], ["H", "4e", 0.3053, 0.522, 0.3231], ["H", "4e", 0.3513, 0.7319, 0.9546], ["H", "4e", 0.3789, 0.2103, 0.4403], ["H", "4e", 0.4221, 0.4945, 0.5744], ["S", "4e", 0.1792, 0.6202, 0.6827]], "relaxed_in": "r²SCAN+rVV10", "starting_structure": "a measured one from the Crystallography Open Database"}, "ground_state": {"method": "r²SCAN+rVV10", "program": "our DFT code", "energy_above_hull_meV_per_atom": 235, "magnetic_order": "none"}, "notes_on_the_results": {"notes": ["Charges from +3 to −1 were calculated, in a supercell of 72 atoms whose images lie 8.8 Å apart. There, at one mean-value k-point, away from Γ, VASP relaxed eleven defect structures with PBEsol, and then, with r²SCAN+rVV10, the best at each charge that the defect held. A relaxation stops, often at its first step in the second functional, once it is predicted to gain under 4 meV more in the first or 8 meV in the second, and that gain is counted. One that runs out of steps may have up to 50 meV left. The size correction (after Kumagai and Oba) uses a static permittivity of 4.2 to 5.2 by axis. Of three sites it is on the one that is lowest at a charge of +1, by 1.08 and 1.20 eV in PBEsol. Its other charges were started only there, and on another site its levels may differ. Of the six sites that H has, only three were calculated.", "Aligned by the mean electrostatic potential, HSE06's valence-band top lies 0.51 eV below r²SCAN+rVV10's, and its conduction-band bottom 0.41 eV above r²SCAN+rVV10's, whose gap is 3.30 eV with the supercell's settings. Unless it is said below, a deep level stays put while those edges move, so its depth changes by that edge's shift.", "At the level (0/−1) the hole is localised on and around one N (one with 1 Ag, 1 C and 1 H neighbours). Its energy is taken from the orbital that it empties, in the distorted cell with that orbital filled, since r²SCAN would spread it out, and moves with the valence-band top from r²SCAN to HSE06. It isn't known whether the defect can turn positive, since no starting structure put a second hole into the first one's distortion.", "At a charge of −1, one H atom nearby moves 1.3 Å away from the site, and then has 1 N at 1.02 Å, while one other H atom moves 0.8 Å. At a charge of 0 the defect has the localised hole. 35% of its orbital is on one N, with 26% on one Ag and 30% in all on three C nearby. The N's bond to H, of 1.02 Å, hardly changes, its bond to C, of 1.34 Å, lengthens by 0.01 Å, and its bond to Ag, of 2.07 Å, hardly changes.", "By these energies the crystal can't form from H₂, N₂ and O₂ at 1000 K and 1 bar (−0.71 eV for H, −1.03 eV for N and −1.10 eV for O), so, of the growths that its competing phases allow, the one that needs the least of those gases is taken, whether or not it is the best. These energies put the crystal 235 meV per atom above its competing phases of other formulas, so it is taken as level with them, which narrows the chemical potentials' range or fixes them.", "At a charge of 0 the defect can capture an electron from the conduction-band bottom, which frees 1.83 eV. The atoms then move, by 2.9 amu^½ Å in mass-weighted distance, and give 0.39 eV to phonons, so the emission peaks at 1.45 eV. Of that relaxation, 0.21 eV is the correction for the cell's size, mostly for the ions' polarisation beyond it. The motion and its forces are only those within the cell. By the forces that set off that motion, the phonons' mean energy is 89 meV, and so the Huang–Rhys factor is 4.3. That makes the band 0.44 eV wide at half its height in the cold, and 0.45 eV at 300 K. The two states' parabolas cross 1.4 eV up, which is the classical barrier to capture without light. Any error in HSE06's gap passes into these energies. Stiff modes rule the phonons' mean energy, and far softer ones the atoms' motion, so that Huang–Rhys factor can't be trusted. In our tests in GaN, this method's emission peaks were 0.15 to 0.9 eV too low.", "By this method a hole also traps itself in the perfect crystal, by 0.26 eV, so no more than the rest of its depth binds it to the defect.", "With the Fermi level less than 0.76 eV below the conduction-band bottom its energy is below zero, so it would form until it had pushed the Fermi level back. No growth is in equilibrium with so unstable a crystal. Its own atoms' chemical potentials are on average 0.24 eV higher than those that are used, and one element's may be many times that, which would shift the formation energies, but not the levels.", "Only the nearest neighbours are listed, so longer bonds may be left out. HSE06 often makes so wide a gap too narrow, by a few tenths of an eV or, in the widest, by over 2 eV, so levels may lie further from one edge or both than is given, and one just inside the true gap may be missed. The edges' error also passes into the formation energies of charged states, and of those with a shallow or localised carrier."]}, "run_times": {"this_property": ["Our DFT code, r²SCAN single point, 2 runs (72 atoms): 11 s (18 k-points) and 20 s (60 k-points) on 16 vCPUs (AMD EPYC).", "Our DFT code, r²SCAN single point with band energies, 5 runs (72 atoms): from 12 s (24 k-points, bands at 4 k-points) to 28 s (18 k-points, bands at 47 k-points) on 16 vCPUs (AMD EPYC), summing to 1.8 min.", "Our DFT code, HSE06 single point with band energies (72 atoms, 8 k-points, bands at 1 k-point): 2.1 min on 32 vCPUs (Intel Xeon).", "Our DFT code, r²SCAN DFPT Γ-point phonons, permittivity and Born charges with their ground state (72 atoms, 18 k-points, further k-points of its own for the field's response): 3.9 min on 16 vCPUs (AMD EPYC).", "pydefect, finite-size charge corrections, 30 runs: 2 to 4 s each on 4 vCPUs (AMD EPYC), summing to 69 s.", "Its runs, timed or not, include those on the perfect crystal, and any on an element, but not those behind its hull of competing phases."]}}